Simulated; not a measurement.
{"material": "amorphous SiO₂/largely crystalline HfO₂ with an oxide layer of 75% Ba and 25% Cs", "family": "dipole layers between amorphous silica and largely crystalline hafnia", "design": {"dopant": "Ba", "codopant": "Cs", "share": 25}, "added_cations_1e14_per_cm2": {"Ba": 5.44, "Cs": 1.81}, "method": "Learned potentials made this structure. NEP89 quenched the two films, and PET-MAD relaxed them, and then, with every mass set to 25 u, melted the middle of the stack at 5000 K, held it at 3200 K for 4.5 ps, cooled it to 1400 K in 9 ps and then to 100 K, and relaxed it. r²SCAN at 500 eV (PAW, Γ point, dipole correction) then relaxed it for up to 12 steps, towards 0.12 eV/Å. Atoms tagged 0 stayed where the potentials put them, and those tagged 2 moved as one body. The undoped stacks' and crystalline oxides' values were calculated beforehand in the DFT code, with the same PAW files. A threshold shift is the vacuum step of a blank, which is the same stack with a layer of HfO₂, less this stack's.", "check_against_measurements": "This method missed its check: for six elements, differences between mean shifts were 0.32 V off, where 0.25 was allowed and predicting no change gives 0.44. That supports a large change's direction, and not its size. The other quantities are unchecked. No measured shift was compared for Ba. No measured shift was compared for Cs.", "limits": "There is no silicon channel, gate metal or fixed charge, and the layer was put at the interface by hand. The potentials have no explicit long-range electrostatics. PET-MAD's energies favour large dipoles more than r²SCAN's do, so it probably exaggerates differences between layers. The slab's free faces can set its gap. The melt's height is fixed by an assumed volume for each oxide, which the added thickness mostly repeats.", "note": "This is one small glass. Its step scatters from glass to glass by 0.6 to 1.2 V, depending on the layer, so only the mean of many is a prediction. A state's shares are as the DFT code divides it among the atoms, and another division would give other shares.", "zero_of_the_shifts": "The blank only adds HfO₂ to HfO₂, which should shift nothing, yet its vacuum step lies 0.26 ± 0.05 V from that of the stack with no layer, for an unknown cause. So the zero of these shifts is unsure by about that much, and those from the blank were mostly more negative than the measured ones.", "threshold_shift_of_all_cells_V": {"mean": -1.542, "standard_error": 0.089, "cells": 127, "mean_from_the_stack_with_no_layer": -1.273}, "r2SCAN": {"vacuum_step_hafnia_less_silica_eV": -0.804, "slab_gap_eV": 3.964, "highest_filled_state_shares": {"Si": 0.0, "O": 0.93, "Hf": 0.02, "Ba": 0.04, "Cs": 0.0}, "lowest_empty_state_shares": {"Si": 0.0, "O": 0.44, "Hf": 0.55, "Ba": 0.01, "Cs": 0.0}, "threshold_shift_V": -0.591, "largest_force_left_eV_per_angstrom": 0.076, "dopants": {"Ba": {"effective_coordination_number": 5.98, "oxygen_bond_angstrom": 2.72, "share_of_its_oxygens_on_Si": 0.42, "share_of_its_oxygens_on_Hf": 0.61}, "Cs": {"effective_coordination_number": 5.95, "oxygen_bond_angstrom": 3.18, "share_of_its_oxygens_on_Si": 0.43, "share_of_its_oxygens_on_Hf": 0.57}}, "Si_O_Si_bridges": 45, "oxygens_on_one_Si": 6, "O_O_bonds": 0}, "structure_from_the_learned_potentials": {"cell_angstrom": [10.5, 10.5, 30.0], "elements": "Si O O Si O O O O O O O O O O Si O O O O Si O Si O Si O O O Si O O Si O Si Si O O O O O Si O O Si Si Si Si Si O O O O O O Si Si O O O Si Si Si Si O O O O O O Si Si O O O O Hf O O Hf Hf O O Hf O O O O O Hf Hf O O Hf Hf O O Hf O O O O O Hf O O O Hf Hf Hf O O Hf O O O Hf O O O O O O O O Hf O Hf Hf Hf Hf O O O O O O O O Hf Hf Hf Hf O O O Ba O O Cs O Ba O Ba Ba O Ba Cs O O Ba", "tags": "100111110011010010000000101011011001100100010100000110010011110011111001221221222221111112221121211121212221121212221122112211212111221212221111111111111111111", "positions_angstrom": [[5.617, 5.776, 10.021], [6.033, 1.217, 6.496], [3.886, 8.082, 8.812], [1.974, 4.354, 12.987], [1.276, 0.889, 12.135], [9.896, 6.568, 12.307], [10.273, 0.252, 10.008], [6.231, 4.339, 10.598], [4.447, 2.524, 8.222], [1.002, 2.716, 5.459], [2.838, 2.98, 12.579], [9.275, 0.92, 12.39], [8.086, 0.843, 8.181], [1.766, 7.439, 10.042], [3.244, 1.565, 8.752], [6.092, 9.52, 8.028], [0.442, 4.103, 12.52], [9.304, 9.105, 8.23], [6.905, 5.936, 6.224], [1.547, 9.244, 6.063], [5.449, 5.414, 8.475], [9.769, 4.477, 8.691], [0.288, 3.91, 7.591], [2.596, 6.413, 6.186], [5.293, 8.819, 13.287], [10.462, 9.365, 5.783], [7.889, 10.171, 10.592], [6.982, 0.121, 7.198], [6.244, 2.978, 16.288], [4.069, 5.93, 10.568], [2.14, 1.703, 6.074], [7.26, 2.138, 11.19], [2.874, 6.854, 11.104], [4.805, 9.402, 8.999], [7.857, 9.764, 6.13], [8.663, 3.428, 9.354], [2.193, 4.527, 14.567], [8.753, 5.523, 8.001], [1.642, 5.239, 5.588], [2.701, 1.519, 11.807], [5.622, 3.816, 6.323], [9.032, 7.354, 6.167], [8.516, 5.862, 6.437], [7.714, 0.733, 11.888], [4.952, 2.414, 6.672], [10.453, 0.105, 11.638], [9.152, 8.893, 6.595], [4.192, 6.049, 6.166], [2.104, 0.169, 5.522], [2.278, 7.878, 5.481], [9.487, 4.816, 5.576], [2.843, 1.892, 10.258], [0.01, 9.087, 12.146], [5.515, 5.344, 6.839], [2.284, 7.912, 8.563], [5.146, 9.598, 10.578], [2.138, 6.531, 7.741], [2.01, 1.713, 7.71], [8.865, 10.332, 9.257], [10.147, 7.944, 13.281], [10.012, 5.115, 11.621], [7.657, 3.58, 10.63], [3.814, 0.082, 8.59], [1.738, 9.137, 7.666], [10.482, 5.083, 10.051], [6.836, 0.571, 13.196], [6.497, 6.963, 10.523], [3.792, 0.431, 12.366], [4.489, 9.403, 12.051], [0.465, 4.179, 6.001], [3.65, 2.209, 5.724], [3.294, 8.239, 11.87], [7.354, 10.114, 24.475], [2.106, 3.103, 24.492], [7.391, 8.208, 20.28], [2.106, 10.108, 24.48], [4.55, 6.6, 24.541], [1.458, 8.365, 20.232], [5.979, 3.103, 23.001], [9.794, 3.107, 24.538], [7.354, 3.111, 24.468], [0.734, 10.109, 23.008], [9.795, 6.61, 24.532], [3.532, 2.647, 16.521], [2.58, 6.469, 16.708], [5.906, 6.711, 20.942], [3.575, 2.414, 19.493], [7.151, 1.263, 20.204], [7.315, 4.938, 20.194], [2.106, 6.61, 24.491], [4.55, 3.098, 24.536], [0.736, 3.11, 23.017], [10.386, 3.14, 19.201], [4.022, 8.899, 16.481], [10.119, 4.858, 22.723], [4.538, 8.605, 20.542], [2.142, 8.356, 22.528], [0.697, 10.162, 20.885], [3.156, 9.937, 20.243], [6.042, 1.262, 18.652], [7.391, 8.358, 22.523], [6.56, 5.048, 16.293], [10.117, 8.359, 22.717], [8.222, 6.704, 19.511], [2.145, 4.861, 22.535], [8.649, 8.358, 24.105], [3.398, 1.351, 24.114], [9.853, 10.389, 18.653], [8.381, 5.318, 15.816], [7.392, 4.866, 22.519], [2.217, 1.26, 20.315], [4.549, 10.101, 24.539], [9.11, 4.281, 20.059], [9.795, 10.108, 24.531], [8.645, 1.358, 24.102], [7.389, 1.359, 22.517], [9.138, 10.076, 16.918], [5.913, 6.948, 16.565], [10.118, 1.362, 22.718], [4.862, 1.352, 22.717], [0.893, 6.662, 20.922], [6.518, 4.415, 18.468], [4.868, 4.854, 22.726], [3.398, 8.35, 24.114], [6.401, 3.09, 20.856], [4.274, 7.382, 17.572], [8.646, 4.858, 24.106], [2.541, 4.42, 16.639], [5.98, 10.104, 23.006], [1.048, 2.977, 20.802], [5.615, 5.058, 14.513], [0.933, 1.271, 18.698], [2.142, 1.363, 22.529], [4.866, 8.352, 22.723], [4.135, 4.826, 17.814], [7.356, 6.61, 24.485], [8.527, 4.438, 11.75], [0.736, 6.609, 23.014], [5.985, 6.604, 23.011], [3.401, 4.852, 24.119], [5.036, 2.854, 17.943], [0.469, 8.672, 18.575], [3.237, 7.445, 19.507], [0.892, 4.132, 17.737], [5.196, 2.629, 14.047], [0.843, 7.744, 14.32], [8.879, 1.759, 19.172], [1.918, 0.152, 15.936], [8.759, 8.209, 14.058], [3.395, 7.229, 14.407], [8.366, 9.889, 19.931], [10.07, 7.086, 16.6], [3.11, 4.91, 20.292], [2.295, 5.801, 12.248], [7.052, 6.623, 12.936], [9.25, 2.636, 15.013], [5.742, 8.369, 18.988], [5.991, 10.028, 20.955], [6.834, 9.514, 15.526]]}, "structure_after_r2SCAN": {"cell_angstrom": [10.5, 10.5, 30.0], "elements": "Si O O Si O O O O O O O O O O Si O O O O Si O Si O Si O O O Si O O Si O Si Si O O O O O Si O O Si Si Si Si Si O O O O O O Si Si O O O Si Si Si Si O O O O O O Si Si O O O O Hf O O Hf Hf O O Hf O O O O O Hf Hf O O Hf Hf O O Hf O O O O O Hf O O O Hf Hf Hf O O Hf O O O Hf O O O O O O O O Hf O Hf Hf Hf Hf O O O O O O O O Hf Hf Hf Hf O O O Ba O O Cs O Ba O Ba Ba O Ba Cs O O Ba", "tags": "100111110011010010000000101011011001100100010100000110010011110011111001221221222221111112221121211121212221121212221122112211212111221212221111111111111111111", "positions_angstrom": [[5.738, 5.854, 9.981], [6.033, 1.217, 6.496], [3.886, 8.082, 8.812], [2.068, 4.391, 12.9], [1.36, 0.896, 12.12], [10.036, 6.605, 12.23], [10.328, 0.315, 9.935], [6.303, 4.419, 10.611], [4.447, 2.524, 8.222], [1.002, 2.716, 5.459], [2.931, 3.012, 12.532], [9.371, 1.014, 12.298], [8.086, 0.843, 8.181], [1.791, 7.451, 10.042], [3.244, 1.565, 8.752], [6.092, 9.52, 8.028], [0.538, 4.114, 12.459], [9.304, 9.105, 8.23], [6.905, 5.936, 6.224], [1.547, 9.244, 6.063], [5.449, 5.414, 8.475], [9.769, 4.477, 8.691], [0.288, 3.91, 7.591], [2.596, 6.413, 6.186], [5.397, 8.864, 13.203], [10.462, 9.365, 5.783], [7.952, 10.215, 10.578], [6.982, 0.121, 7.198], [6.579, 2.996, 15.975], [4.239, 6.089, 10.619], [2.14, 1.703, 6.074], [7.27, 2.195, 11.235], [2.953, 6.928, 11.073], [4.805, 9.402, 8.999], [7.857, 9.764, 6.13], [8.683, 3.421, 9.358], [2.324, 4.592, 14.461], [8.753, 5.523, 8.001], [1.642, 5.239, 5.588], [2.768, 1.554, 11.79], [5.622, 3.816, 6.323], [9.032, 7.354, 6.167], [8.516, 5.862, 6.437], [7.804, 0.776, 11.864], [4.952, 2.414, 6.672], [10.531, 0.16, 11.562], [9.152, 8.893, 6.595], [4.192, 6.049, 6.166], [2.104, 0.169, 5.522], [2.278, 7.878, 5.481], [9.487, 4.816, 5.576], [2.844, 1.924, 10.241], [0.065, 9.129, 12.012], [5.515, 5.344, 6.839], [2.284, 7.912, 8.563], [5.205, 9.627, 10.547], [2.138, 6.531, 7.741], [2.01, 1.713, 7.71], [8.907, 10.356, 9.234], [10.33, 7.986, 13.181], [10.096, 5.136, 11.589], [7.707, 3.625, 10.65], [3.814, 0.082, 8.59], [1.738, 9.137, 7.666], [10.524, 5.089, 10.011], [6.976, 0.555, 13.185], [6.695, 7.029, 10.334], [3.894, 0.496, 12.326], [4.549, 9.459, 12.014], [0.465, 4.179, 6.001], [3.65, 2.209, 5.724], [3.321, 8.34, 11.822], [7.708, 10.171, 24.158], [2.46, 3.16, 24.176], [7.751, 8.251, 19.967], [2.461, 10.164, 24.164], [4.904, 6.657, 24.225], [1.823, 8.417, 19.91], [6.333, 3.16, 22.684], [10.148, 3.164, 24.222], [7.708, 3.167, 24.152], [1.088, 10.165, 22.692], [10.15, 6.667, 24.216], [3.86, 2.688, 16.25], [2.897, 6.48, 16.536], [6.274, 6.76, 20.622], [3.936, 2.452, 19.207], [7.488, 1.309, 19.889], [7.656, 4.992, 19.884], [2.46, 6.667, 24.174], [4.904, 3.155, 24.22], [1.09, 3.166, 22.701], [10.708, 3.192, 18.951], [4.366, 8.882, 16.279], [10.473, 4.914, 22.406], [4.899, 8.684, 20.234], [2.497, 8.412, 22.212], [1.044, 10.212, 20.568], [3.501, 9.992, 19.925], [6.41, 1.278, 18.312], [7.745, 8.414, 22.207], [6.921, 5.069, 16.007], [10.471, 8.416, 22.4], [8.561, 6.761, 19.159], [2.5, 4.917, 22.219], [9.003, 8.415, 23.789], [3.752, 1.407, 23.797], [10.217, 10.458, 18.384], [8.729, 5.274, 15.491], [7.746, 4.922, 22.203], [2.563, 1.314, 20.007], [4.903, 10.157, 24.222], [9.454, 4.357, 19.8], [10.15, 10.165, 24.215], [9.0, 1.415, 23.786], [7.743, 1.415, 22.2], [9.478, 10.224, 16.662], [6.324, 6.976, 16.353], [10.472, 1.418, 22.402], [5.217, 1.408, 22.4], [1.239, 6.726, 20.602], [6.911, 4.439, 18.144], [5.222, 4.911, 22.409], [3.752, 8.407, 23.798], [6.731, 3.144, 20.526], [4.65, 7.358, 17.342], [9.0, 4.914, 23.789], [2.85, 4.444, 16.446], [6.334, 10.161, 22.69], [1.405, 3.038, 20.512], [5.851, 5.146, 14.288], [1.285, 1.349, 18.4], [2.496, 1.42, 22.212], [5.22, 8.408, 22.407], [4.51, 4.856, 17.558], [7.71, 6.666, 24.168], [8.607, 4.477, 11.739], [1.091, 6.665, 22.697], [6.339, 6.661, 22.694], [3.755, 4.908, 23.802], [5.395, 2.892, 17.635], [0.828, 8.736, 18.262], [3.607, 7.485, 19.241], [1.217, 4.202, 17.532], [5.443, 2.717, 13.768], [1.097, 7.796, 14.129], [9.219, 1.815, 18.91], [2.248, 0.123, 15.654], [8.983, 8.249, 14.015], [3.653, 7.181, 14.251], [8.698, 9.935, 19.614], [10.39, 7.036, 16.404], [3.445, 4.95, 20.0], [2.388, 5.816, 12.153], [7.235, 6.804, 12.791], [9.513, 2.478, 14.998], [6.097, 8.436, 18.68], [6.341, 10.094, 20.639], [7.062, 9.583, 15.522]]}, "run_times": ["melt and quench of 2 cells with the learned potential PET-MAD, 64 runs (159 atoms): 1,975 to 6,452 s each on 4 vCPUs (AMD EPYC, Intel Xeon).", "r²SCAN relaxation, 127 runs (159 atoms): 155 to 1,009 s each on 16 vCPUs (AMD EPYC, Intel Xeon).", "HSE06 single point, 4 runs (159 atoms): 439 to 896 s each on 16 vCPUs (AMD EPYC, Intel Xeon).", "r²SCAN relaxation (159 atoms): 468 s on 16 vCPUs (AMD EPYC)."]}